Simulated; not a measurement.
{"formula": "CsPO3", "space_group": "Pnma", "property": "band gap under pressure", "method": {"name": "r²SCAN, from cells of slightly less and more volume with the shape and atoms relaxed, at 0 K", "program": "dft", "known_error": "In our tests of r²SCAN on nine mostly stiff crystals without moments, the gap's dE/d ln V was on average 1.0 eV from the measured one and its dE/dP 7 meV per GPa, though a soft crystal's error per GPa can be many times that."}, "notes": ["The remaining notes are on the crystal's structure and ground state.", "The gap in r²SCAN is typically 20 to 30% too narrow, by our tests."], "caution": "Some of these results are doubtful; see the notes after them.", "structure": {"cell": {"a": 4.588, "b": 6.522, "c": 13.247}, "sites": [["Cs", "4c", 0.2164, 0.25, 0.0969], ["P", "4c", 0.334, 0.25, 0.8219], ["O", "4c", 0.1724, 0.25, 0.7137], ["O", "8d", 0.2212, 0.5531, 0.3753]], "relaxed_in": "r²SCAN", "starting_structure": "a calculated one from the Materials Cloud three-dimensional crystals database, as copied in the data set Massive Atomic Diversity"}, "values": {"gap_slope_with_pressure_meV_per_GPa": 184, "gap_slope_with_log_volume_eV": -3.8, "least_direct_gap_slope_with_log_volume_eV": -4.04, "hydrostatic_bulk_modulus_GPa": 20.6}, "ground_state": {"method": "r²SCAN", "program": "dft", "energy_above_hull_meV_per_atom": 13, "band_gap_eV": 5.6, "magnetic_order": "none"}, "notes_on_the_results": {"notes": ["With 2% less and more volume (steps of 0.02 in ln V), and the shape and atoms relaxed, the pressure changes by +0.42 and −0.41 GPa, which is a bulk modulus of 20.6 GPa. Each 1% of volume changes a by 0.09%, b by 0.22% and c by 0.68%.", "The r²SCAN gap changes by +77 meV when squeezed and by −75 meV when stretched, so dE/d ln V is −3.80 eV and dE/dP is 184.2 meV per GPa.", "The least direct gap changes by +81 meV when squeezed and by −81 meV when stretched, so its dE/d ln V is −4.04 eV and its dE/dP is 196.0 meV per GPa.", "Its elastic constants didn't settle whether the structure is mechanically stable, and these results are for it with its symmetry kept.", "The remaining notes are on the crystal's structure and ground state.", "The crystal lies 13 meV per atom above another structure of this formula, one from the Materials Project in space group P2_1/c."]}, "run_times": {"this_property": ["r²SCAN relaxation in a fixed cell, 8 runs (20 atoms, 96 k-points): from 14 s (2 steps) to 28 s (6 steps) on 16 vCPUs (AMD EPYC), summing to 2.6 min.", "r²SCAN single point with band energies, 3 runs (20 atoms, 24 k-points, bands at 41 k-points): 10 to 11 s each on 16 vCPUs (AMD EPYC), summing to 32 s.", "Together these used 50 vCPU-minutes."]}}